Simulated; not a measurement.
{"formula": "Hf2Ni6Pt", "space_group": "C2/m", "property": "Bader charges", "method": {"name": "r²SCAN, with Bader's analysis of the density", "program": "our DFT code", "known_error": "In our tests on over 100 crystals, our DFT code's and VASP's mean charges of an element differed by 0.01 e in the median, and by about 0.3 e at most, in perchlorates, where our DFT code's match a calculation with all the electrons."}, "notes": ["Sites are numbered by element in the order of the structure's list, and are given only where an element's atoms differ by 0.05 e or more.", "A Bader charge is not an oxidation state: in a salt it's usually smaller, and in an alloy it also counts how the atoms share the space.", "Our own script averages the atoms' charges, and gives any maximum of the density on a bond between two like atoms of a non-metal or metalloid to those atoms.", "Electrons between the atoms, as in an electride, count as an atom's unless the density has a maximum there.", "The values leave out spin–orbit coupling."], "values": {"mean_charges_e": {"Hf": 1.72, "Ni": -0.37, "Pt": -1.23}, "charges_of_unlike_sites_e": {"Ni1": -0.22, "Ni2": -0.44}, "mean_basin_volumes_Å3": {"Hf": 13.0, "Ni": 12.4, "Pt": 18.1}}, "structure": {"cell": {"a": 4.603, "b": 8.556, "c": 6.304, "beta": 107.3}, "sites": [["Hf", "4i", 0.3806, 0, 0.7202], ["Ni", "4e", 0.25, 0.25, 0], ["Ni", "8j", 0.1394, 0.1692, 0.3487], ["Pt", "2a", 0, 0, 0]], "relaxed_in": "r²SCAN", "starting_structure": "a calculated one, made by putting other elements into a structure from the Materials Project or the Crystallography Open Database and relaxing it with the learned potential PET-OMat"}, "ground_state": {"method": "r²SCAN", "program": "our DFT code", "energy_above_hull_meV_per_atom": 81, "magnetic_order": "none"}, "run_times": {"this_property": ["Our DFT code, r²SCAN single point with Bader charges (9 atoms, 756 k-points): 31 s on 16 vCPUs (AMD EPYC)."]}}